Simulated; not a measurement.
{"material": "amorphous Al₆₉Si₃₁ oxide", "family": "silicate glasses and oxynitrides", "design": {"base": "Al", "second": "Si", "second_percent": 31, "third": null, "third_percent": 0, "fourth": null, "fourth_percent": 0, "nitrogen": 0}, "nominal_atomic_percent": {"Al": 25.99, "O": 62.34, "Si": 11.68}, "method": "One cell of this glass, which learned potentials quenched from the melt and DFT then relaxed. One cell's values scatter about the glass's. Springs kept the hot anions from pairing. So fast a quench leaves more disorder than a real glass has, and the composition may really crystallise or unmix. VASP then calculated the cells in r²SCAN+rVV10 at one k-point, without spin. A learned potential proposes how the ions follow a strain or a field, and directions in which it slides are pinned. That can leave one cell's modulus a fifth too high. The moduli are Voigt's averages, an upper bound. Neighbours are counted within 1.32 times the cation's usual distance to its three nearest anions, and their means are over the cations. The mean bond length averages each kind of bond's median. The formation energy is from the elements' crystals and molecules, with no correction. The electrons' responses are plain r²SCAN's. The spectrum is of independent electrons on a finer mesh, with the empty bands raised by HSE06's shift. Tauc's line is fitted where α is 30,000 to 200,000 per cm, and no gap is given where it ends well below the cells' lowest transitions. The index is at 633 nm, from ε∞ in a finite field, with that spectrum's dispersion.", "check_against_measurements": {"summary": "Against measurements on dense films and bulk glasses of oxides and oxynitrides, this method's mean error, and its root-mean-square error in a change, were: density 1% low and 5% (45 cases); Young's modulus 18% low and 21% (29 cases); index 1% high and 3% (34 cases); dielectric constant κ 3% low and 37% (76 cases); Tauc gap 13% low and 23% (31 cases, and 1 with no value). Over amorphous materials of all sorts, they were 1% high and 2% for 50 bond lengths, and 1% high and 13% for 53 coordination numbers. No formation energy or thermal conductivity was compared.", "properties": {"density": {"bar": "met", "least_change_taken_as_resolved": "12%"}, "Young's modulus": {"bar": "missed, with an error in a change of 21% (23% among films), against a bar of 11% and 64% for predicting no change", "least_change_taken_as_resolved": "26%"}, "refractive index": {"bar": "missed, with an error in a change of 4.1% among films, against a bar of 3.5% and 19% for predicting no change", "least_change_taken_as_resolved": "7%"}, "dielectric constant κ": {"bar": "missed, with an error in a change of 37% (45% among films), against a bar of 15% and 90% for predicting no change", "least_change_taken_as_resolved": "45%"}, "Tauc gap": {"bar": "missed, with an error in a change of 23%, against a bar of 9% and 39% for predicting no change", "least_change_taken_as_resolved": "26%"}, "mean bond length": {"bar": "missed, with an error in a change of 2.7% among films, against a bar of 2% and 22% for predicting no change", "least_change_taken_as_resolved": "4%"}, "mean coordination number": {"bar": "missed, with an error in a change of 13% (15% among films), against a bar of 10% and 69% for predicting no change", "least_change_taken_as_resolved": "17%"}}}, "atoms_in_the_cell": {"Al": 26, "O": 63, "Si": 12}, "density_g_per_cm3": 2.836, "youngs_modulus_gpa": 120.74, "mean_coordination": 4.289, "mean_bond_length_angstrom": 1.748, "formation_energy_ev_per_atom": -3.098, "bulk_modulus_gpa": 81.664, "shear_modulus_gpa": 48.158, "failures": [], "structure_from_the_learned_potential": {"cubic_cell_side_angstrom": 10.634, "positions_angstrom": {"Al": [[4.573, 8.678, 5.128], [3.576, 2.027, 9.269], [7.615, 4.256, 4.612], [3.25, 9.437, 9.981], [3.388, 0.995, 1.605], [6.521, 6.798, 5.48], [9.553, 2.774, 2.571], [10.293, 8.596, 3.324], [6.834, 9.57, 6.883], [3.763, 10.614, 7.178], [9.434, 8.059, 6.367], [7.41, 1.802, 5.767], [3.5, 6.139, 1.548], [3.75, 5.962, 6.944], [2.401, 9.174, 2.58], [6.793, 1.144, 9.448], [0.923, 8.029, 0.587], [7.781, 0.196, 1.664], [4.275, 3.623, 1.305], [0.395, 9.33, 8.538], [0.815, 5.51, 5.636], [8.566, 7.622, 1.473], [2.801, 4.524, 4.22], [7.603, 9.544, 4.149], [6.312, 9.256, 9.962], [10.288, 5.3, 2.911]], "O": [[6.889, 2.587, 4.15], [5.86, 4.274, 1.732], [10.44, 0.026, 9.415], [5.004, 6.753, 2.112], [3.166, 0.212, 8.859], [3.662, 5.045, 0.101], [2.749, 6.138, 8.395], [5.284, 1.896, 9.338], [1.194, 8.703, 4.243], [0.187, 2.507, 10.1], [1.061, 5.192, 3.884], [0.612, 9.188, 1.893], [8.159, 6.277, 8.902], [7.538, 6.29, 1.519], [3.255, 2.3, 0.458], [4.815, 4.756, 7.553], [9.581, 8.3, 8.326], [6.7, 5.689, 3.92], [7.602, 7.957, 6.616], [6.885, 10.17, 8.517], [3.711, 9.032, 3.694], [9.92, 7.423, 0.13], [1.106, 5.062, 10.162], [0.021, 3.978, 1.681], [2.578, 5.655, 5.67], [0.583, 3.863, 6.12], [7.042, 5.052, 6.192], [3.53, 1.678, 6.803], [7.58, 0.07, 5.69], [2.436, 2.634, 4.49], [9.196, 8.893, 4.701], [2.855, 9.309, 6.333], [2.297, 7.401, 1.498], [8.436, 9.238, 2.327], [4.769, 1.216, 4.671], [2.708, 3.451, 8.794], [10.292, 1.809, 7.557], [4.749, 8.652, 9.726], [6.254, 2.546, 6.794], [10.615, 1.933, 3.61], [6.714, 0.233, 3.144], [0.348, 9.199, 6.75], [7.728, 8.31, 10.437], [8.383, 1.776, 9.327], [1.605, 8.667, 9.685], [4.356, 3.86, 5.024], [1.283, 0.481, 5.31], [10.169, 6.578, 5.95], [5.161, 9.79, 6.5], [6.975, 4.056, 8.754], [3.275, 4.613, 2.514], [4.843, 1.91, 2.223], [3.21, 9.991, 1.024], [9.852, 6.989, 2.657], [9.102, 4.473, 10.456], [6.691, 0.067, 0.316], [8.719, 2.967, 5.779], [6.328, 8.396, 4.501], [2.212, 0.632, 2.869], [8.96, 4.248, 3.454], [9.492, 4.263, 7.947], [4.822, 7.086, 6.021], [8.625, 1.656, 1.708]], "Si": [[6.207, 4.083, 7.321], [6.247, 5.744, 2.28], [2.614, 4.91, 9.428], [5.798, 1.555, 3.476], [3.877, 2.387, 5.41], [0.004, 3.996, 0.04], [1.446, 9.545, 5.597], [9.946, 1.514, 9.133], [8.398, 4.691, 9.03], [8.835, 7.552, 9.518], [9.977, 3.214, 6.82], [1.403, 1.438, 4.027]]}}, "structure_relaxed_by_dft": {"cubic_cell_side_angstrom": 10.621, "positions_angstrom": {"Al": [[4.573, 8.673, 5.123], [3.56, 2.02, 9.252], [7.608, 4.251, 4.615], [3.24, 9.418, 9.967], [3.378, 0.991, 1.6], [6.519, 6.795, 5.472], [9.537, 2.775, 2.571], [10.284, 8.588, 3.32], [6.832, 9.563, 6.876], [3.758, 10.595, 7.173], [9.426, 8.054, 6.357], [7.415, 1.802, 5.762], [3.481, 6.12, 1.546], [3.749, 5.962, 6.931], [2.402, 9.162, 2.578], [6.781, 1.144, 9.44], [0.916, 8.021, 0.592], [7.766, 0.198, 1.659], [4.272, 3.61, 1.293], [0.4, 9.311, 8.525], [0.826, 5.51, 5.625], [8.551, 7.621, 1.468], [2.8, 4.517, 4.211], [7.599, 9.535, 4.141], [6.299, 9.244, 9.951], [10.275, 5.301, 2.91]], "O": [[6.885, 2.588, 4.148], [5.855, 4.259, 1.735], [10.433, 0.015, 9.412], [4.978, 6.734, 2.126], [3.148, 0.208, 8.85], [3.659, 5.041, 0.09], [2.734, 6.136, 8.372], [5.269, 1.888, 9.316], [1.201, 8.672, 4.233], [0.188, 2.5, 10.094], [1.062, 5.178, 3.875], [0.611, 9.184, 1.894], [8.145, 6.274, 8.886], [7.516, 6.295, 1.519], [3.249, 2.297, 0.45], [4.803, 4.756, 7.555], [9.563, 8.3, 8.31], [6.694, 5.683, 3.922], [7.598, 7.952, 6.608], [6.883, 10.16, 8.512], [3.71, 9.044, 3.696], [9.906, 7.416, 0.13], [1.104, 5.057, 10.149], [0.019, 3.975, 1.685], [2.587, 5.66, 5.651], [0.605, 3.865, 6.127], [7.034, 5.053, 6.192], [3.528, 1.672, 6.8], [7.576, 0.071, 5.681], [2.435, 2.633, 4.489], [9.193, 8.891, 4.696], [2.862, 9.282, 6.327], [2.286, 7.388, 1.503], [8.427, 9.234, 2.323], [4.764, 1.217, 4.665], [2.695, 3.443, 8.772], [10.287, 1.799, 7.547], [4.738, 8.637, 9.699], [6.253, 2.548, 6.78], [10.596, 1.939, 3.617], [6.712, 0.234, 3.141], [0.353, 9.177, 6.741], [7.715, 8.304, 10.428], [8.372, 1.765, 9.313], [1.603, 8.65, 9.679], [4.359, 3.861, 5.015], [1.284, 0.468, 5.299], [10.162, 6.571, 5.937], [5.162, 9.786, 6.49], [6.963, 4.051, 8.755], [3.266, 4.591, 2.501], [4.833, 1.906, 2.216], [3.206, 9.973, 1.021], [9.837, 6.985, 2.653], [9.088, 4.47, 10.453], [6.667, 0.069, 0.318], [8.718, 2.974, 5.773], [6.323, 8.386, 4.491], [2.204, 0.635, 2.861], [8.949, 4.25, 3.453], [9.487, 4.256, 7.946], [4.823, 7.084, 6.021], [8.614, 1.657, 1.704]], "Si": [[6.197, 4.083, 7.319], [6.234, 5.736, 2.283], [2.607, 4.905, 9.407], [5.792, 1.556, 3.47], [3.876, 2.388, 5.409], [0.005, 3.991, 0.044], [1.453, 9.519, 5.586], [9.94, 1.504, 9.126], [8.388, 4.69, 9.024], [8.821, 7.55, 9.503], [9.98, 3.212, 6.816], [1.399, 1.438, 4.025]]}}, "run_times": ["melt and quench on the learned potential PET-MAD-S 1.6, 6 runs (98 to 101 atoms): 2,888 to 3,543 s each on 4 vCPUs (Intel Xeon).", "r²SCAN+rVV10 relaxation in VASP, 6 runs (98 to 101 atoms): 196 to 472 s each on 16 vCPUs (AMD EPYC, Intel Xeon).", "r²SCAN response to a field in VASP, 4 runs (98 to 101 atoms): 432 to 685 s each on 16 vCPUs (AMD EPYC, Intel Xeon).", "r²SCAN+rVV10 force constants in VASP, 4 runs (98 to 101 atoms): 333 to 536 s each on 16 vCPUs (AMD EPYC, Intel Xeon).", "r²SCAN+rVV10 elastic constants in VASP, 5 runs (98 to 101 atoms): 475 to 720 s each on 16 vCPUs (AMD EPYC, Intel Xeon).", "HSE06 levels in VASP, 4 runs (98 to 101 atoms): 95 to 150 s each on 16 vCPUs (AMD EPYC, Intel Xeon).", "r²SCAN optical spectrum in VASP, 4 runs (98 to 101 atoms): 277 to 398 s each on 16 vCPUs (Intel Xeon).", "r²SCAN response to a field in VASP (again, by damped steps, as the Born charges had missed their sum rule) (101 atoms): 939 s on 16 vCPUs (Intel Xeon).", "r²SCAN+rVV10 elastic constants in VASP, with no result: 821 s on 16 vCPUs (AMD EPYC)."]}